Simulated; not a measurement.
{"formula": "Pd8SbAs2", "space_group": "C2/m", "property": "relaxed structure and formation energy", "method": {"name": "r²SCAN", "program": "dft", "known_error": "On compounds other than oxides and halides in our tests, it missed measured formation enthalpies by 0.06 eV per atom and volumes by 1.6% on average. Its competing phases and elements may have used any of our builds. Put on one zero, their energies agreed within 0.13 meV per atom in nine of ten, but about one magnetic run in fifty ended in another state."}, "notes": ["A learned potential took the relaxation's first steps, and DFT finished it. No distortion of lower symmetry was looked for, except any that an order of spins or orbitals brings, so the crystal may be unstable against one.", "The values with spin–orbit coupling rest on a further run, with no atom moved. All the others leave it out.", "The hull is built from a list of measured and predicted phases of these elements, in the same method. Most of those were relaxed by a learned potential and then loosely by DFT, which in a few left the potential's cell as it was.", "In our tests the cohesive energies of 22 transition metals missed by 0.4 eV per atom on average, and a compound carries its elements' errors in proportion.", "The states at the Fermi level are averaged over about 0.1 eV.", "A label such as Pd1 counts that element's sites, in the structure's order.", "The formation energy is relative to fcc Pd (ferromagnetic in r²SCAN, unlike the real metal; the moments lower that metal by about 10 meV per Pd atom), rhombohedral Sb and black As (not its usual form)."], "structure": {"cell": {"a": 7.482, "b": 11.085, "c": 4.475, "beta": 106.46}, "sites": [["Pd", "4g", 0, 0.239, 0], ["Pd", "4i", 0.3738, 0, 0.1677], ["Pd", "8j", 0.1959, 0.128, 0.5954], ["Sb", "2a", 0, 0, 0], ["As", "4h", 0, 0.3236, 0.5]], "relaxed_in": "r²SCAN", "before_relaxation": {"source": "a calculated one from the Alexandria database", "space_group": "C2/m", "cell": {"a": 7.523, "b": 11.243, "c": 4.52, "beta": 107.2}, "sites": [["Pd", "4g", 0, 0.2367, 0], ["Pd", "4i", 0.3758, 0, 0.1718], ["Pd", "8j", 0.1972, 0.1272, 0.5963], ["Sb", "2a", 0, 0, 0], ["As", "4h", 0, 0.3218, 0.5]]}}, "values": {"formation_energy_eV_per_atom": -0.376, "energy_above_hull_meV_per_atom": 27, "cohesive_energy_eV_per_atom": 4.11, "band_gap_eV": 0.0, "states_at_fermi_level_per_eV_per_atom": 0.36, "unenhanced_sommerfeld_coefficient_mJ_per_K2_per_mol_of_atoms": 0.86, "density_g_per_cm3": 10.48, "volume_Å3_per_atom": 16.18, "magnetic_order": "none", "formation_energy_with_spin_orbit_eV_per_atom": -0.37, "band_gap_with_spin_orbit_eV": 0.0, "states_at_fermi_level_with_spin_orbit_per_eV_per_atom": 0.37, "dimensions_of_bonding": 3, "is_polar": false, "nearest_neighbours_Å": {"Pd–As": 2.43, "Pd–Sb": 2.65}, "neighbours": {"Pd1": "2 As at 2.43 Å, 1 Sb at 2.65 Å and 8 Pd at 2.88 to 3.20 Å", "Pd2": "2 As at 2.48 Å, 1 Sb at 2.68 Å and 8 Pd at 2.73 to 3.20 Å", "Pd3": "2 As at 2.49 and 2.58 Å, 8 Pd at 2.81 to 3.02 Å and 2 Sb at 2.99 and 3.01 Å", "Sb": "12 Pd at 2.65 to 3.01 Å [cuboctahedron]", "As": "8 Pd at 2.43 to 2.58 Å [AsPd₈ square antiprism]"}, "lowest_mixture_of_other_formulas": [{"formula": "Pd16SbAs5", "space_group": "P-1", "share_of_atoms": 0.8, "formation_energy_eV_per_atom": -0.391}, {"formula": "Pd8Sb3", "space_group": "R-3c", "share_of_atoms": 0.2, "formation_energy_eV_per_atom": -0.45, "structure_is_from": "the Materials Project"}], "energy_above_that_mixture_meV_per_atom": 27}, "notes_on_the_results": {"notes": ["Another structure of this formula, one from Alexandria in space group C2/m too but with its atoms arranged differently, lies 16 meV per atom below the crystal. That structure has a formation energy of −0.392 eV per atom and 15.9 Å³ per atom, and is listed with 11 atoms in its primitive cell. On its own mesh of k-points, that structure's gap is zero in r²SCAN.", "No lower state came from starting with parallel spins."]}, "run_times": {"relaxation_and_ground_state": ["The learned potential PET-MAD, first guess at the structure, which DFT may not use (11 atoms): 11 s on 4 vCPUs (AMD EPYC).", "r²SCAN single point, 2 runs (11 atoms): 18 s (200 k-points, light settings) and 27 s (54 k-points, spin-polarised) on 4 vCPUs (Intel Xeon).", "r²SCAN single point, 3 runs (11 atoms): from 5 s (200 k-points, spin-polarised, light settings) to 9 s (540 k-points) on 16 vCPUs (AMD EPYC), summing to 23 s.", "r²SCAN relaxation (11 atoms, 224 k-points, 6 steps): 29 s on 16 vCPUs (Intel Xeon).", "r²SCAN single point with band energies (11 atoms, 270 k-points, bands at 382 k-points): 61 s on 16 vCPUs (Intel Xeon).", "r²SCAN single point with density of states (11 atoms, 135 k-points, 1,080-point k-mesh for the density of states): 7 s on 16 vCPUs (AMD EPYC).", "r²SCAN+SOC single point with density of states (11 atoms, 135 k-points, 1,080-point k-mesh for the density of states): 39 s on 16 vCPUs (AMD EPYC).", "Together these used 46 vCPU-minutes."]}}